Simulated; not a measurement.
{"series": "Rh adatoms at steps of Au", "what_changes": "the step", "about": "These values are gathered from the members' own records, and the series may have further members that aren't given here. A pair of members is compared in the methods that have both. The methods disagree on it if two put it in opposite orders, each by more than any stated margin, and it's otherwise too close to tell if one is within that margin. Signs are counted likewise. A percentage is null where the mean size is within the margin. Agreement between methods doesn't show that they're right.", "quantities": [{"quantity": "barrier for hopping along the step's foot, in eV", "methods_and_checks": ["Plane-wave PAW in the DFT code. Sites and paths were searched on a learned potential that was corrected to each member's first method, and were converged in every semilocal one, while any hybrid's values are single points. The steps lie only four to six rows apart, and wider terraces weren't tried. That, the slab's thinness and its k-mesh can each move a small value by a large part of itself. A barrier for hopping is the highest saddle on the lowest route that was found from the adatom's lowest site to a copy of it, less that site's energy. Against 5 measured barriers along steps, r²SCAN+rVV10's median error is 35% (0.27 eV), and against 10 measured Ehrlich–Schwoebel barriers it is 0.15 eV (120% of their mean size), with 0.68 eV the worst. PBEsol's are 39% and 136%, and RPBE's 30% and 98%. Always guessing the median measured value would err by 18% and 0.05 eV (44%), so both miss our marks. It was noticed afterwards that one measured descent probably counts from a trap at the step's brink. Counted so, r²SCAN+rVV10's median error falls to 0.10 eV (85%), which still misses. Real steps have kinks, at which descent can be easier."], "members": [{"member": "a B step (with a triangular microfacet) of Au(111)", "note": "Its own record lists a doubt, and the adatom is only metastable on the surface.", "r²SCAN+rVV10": 0.49, "PBEsol": 0.602}, {"member": "a close-packed step of Au(100)", "note": "Its own record lists a doubt, and the adatom is only metastable on the surface.", "r²SCAN+rVV10": 0.579, "PBEsol": 0.721, "RPBE": 0.57}, {"member": "an A step (with a square microfacet) of Au(111)", "note": "Its own record lists a doubt, and the adatom is only metastable on the surface.", "r²SCAN+rVV10": 0.669, "PBEsol": 0.831, "RPBE": 0.683}], "agreement": {"margin": 0.02, "all methods": {"on_each_member's_sign": {"agree": 3, "disagree": 0}, "on_each_pair's_order": {"agree": 3, "disagree": 0}}, "PBEsol against r²SCAN+rVV10": {"on_each_member's_sign": {"agree": 3, "disagree": 0}, "on_each_pair's_order": {"agree": 3, "disagree": 0}, "mean_difference": 0.139, "mean_absolute_difference_as_percent_of_the_mean_size": 23.9, "mean_absolute_difference_in_changes_between_members_as_percent_of_their_mean_size": 27.9}, "RPBE against r²SCAN+rVV10": {"on_each_member's_sign": {"agree": 2, "disagree": 0}, "on_each_pair's_order": {"agree": 1, "disagree": 0}, "mean_difference": 0.0025, "mean_absolute_difference_as_percent_of_the_mean_size": 1.8, "mean_absolute_difference_in_changes_between_members_as_percent_of_their_mean_size": 25.6}}}, {"quantity": "Ehrlich–Schwoebel barrier, by a hop, in eV", "methods_and_checks": ["Plane-wave PAW in the DFT code. Sites and paths were searched on a learned potential that was corrected to each member's first method, and were converged in every semilocal one, while any hybrid's values are single points. The steps lie only four to six rows apart, and wider terraces weren't tried. That, the slab's thinness and its k-mesh can each move a small value by a large part of itself. An Ehrlich–Schwoebel barrier is the descent's saddle less that of the terrace's hop. Against 5 measured barriers along steps, r²SCAN+rVV10's median error is 35% (0.27 eV), and against 10 measured Ehrlich–Schwoebel barriers it is 0.15 eV (120% of their mean size), with 0.68 eV the worst. PBEsol's are 39% and 136%, and RPBE's 30% and 98%. Always guessing the median measured value would err by 18% and 0.05 eV (44%), so both miss our marks. It was noticed afterwards that one measured descent probably counts from a trap at the step's brink. Counted so, r²SCAN+rVV10's median error falls to 0.10 eV (85%), which still misses. Real steps have kinks, at which descent can be easier."], "members": [{"member": "a B step (with a triangular microfacet) of Au(111)", "note": "Its own record lists a doubt, and the adatom is only metastable on the surface.", "r²SCAN+rVV10": 0.375, "PBEsol": 0.513}, {"member": "a close-packed step of Au(100)", "note": "Its own record lists a doubt, and the adatom is only metastable on the surface.", "r²SCAN+rVV10": 0.177, "PBEsol": 0.259, "RPBE": 0.066}, {"member": "an A step (with a square microfacet) of Au(111)", "note": "Its own record lists a doubt, and the adatom is only metastable on the surface.", "r²SCAN+rVV10": 0.352, "PBEsol": 0.501, "RPBE": 0.294}], "agreement": {"margin": 0.02, "all methods": {"on_each_member's_sign": {"agree": 3, "disagree": 0}, "on_each_pair's_order": {"agree": 2, "disagree": 0, "too_close_to_tell": 1}}, "PBEsol against r²SCAN+rVV10": {"on_each_member's_sign": {"agree": 3, "disagree": 0}, "on_each_pair's_order": {"agree": 2, "disagree": 0, "too_close_to_tell": 1}, "mean_difference": 0.123, "mean_absolute_difference_as_percent_of_the_mean_size": 40.8, "mean_absolute_difference_in_changes_between_members_as_percent_of_their_mean_size": 33.8}, "RPBE against r²SCAN+rVV10": {"on_each_member's_sign": {"agree": 2, "disagree": 0}, "on_each_pair's_order": {"agree": 1, "disagree": 0}, "mean_difference": -0.0845, "mean_absolute_difference_as_percent_of_the_mean_size": 31.9, "mean_absolute_difference_in_changes_between_members_as_percent_of_their_mean_size": 30.3}}}, {"quantity": "Ehrlich–Schwoebel barrier, by exchange, in eV", "methods_and_checks": ["Plane-wave PAW in the DFT code. Sites and paths were searched on a learned potential that was corrected to each member's first method, and were converged in every semilocal one, while any hybrid's values are single points. The steps lie only four to six rows apart, and wider terraces weren't tried. That, the slab's thinness and its k-mesh can each move a small value by a large part of itself. An Ehrlich–Schwoebel barrier is the descent's saddle less that of the terrace's hop. Against 5 measured barriers along steps, r²SCAN+rVV10's median error is 35% (0.27 eV), and against 10 measured Ehrlich–Schwoebel barriers it is 0.15 eV (120% of their mean size), with 0.68 eV the worst. PBEsol's are 39% and 136%, and RPBE's 30% and 98%. Always guessing the median measured value would err by 18% and 0.05 eV (44%), so both miss our marks. It was noticed afterwards that one measured descent probably counts from a trap at the step's brink. Counted so, r²SCAN+rVV10's median error falls to 0.10 eV (85%), which still misses. Real steps have kinks, at which descent can be easier."], "members": [{"member": "a B step (with a triangular microfacet) of Au(111)", "note": "Its own record lists a doubt, and the adatom is only metastable on the surface.", "r²SCAN+rVV10": -0.113, "PBEsol": -0.129}, {"member": "a close-packed step of Au(100)", "note": "Its own record lists a doubt, and the adatom is only metastable on the surface.", "r²SCAN+rVV10": -0.706, "PBEsol": -0.93, "RPBE": -0.83}, {"member": "an A step (with a square microfacet) of Au(111)", "note": "Its own record lists a doubt, and the adatom is only metastable on the surface.", "r²SCAN+rVV10": -0.164, "PBEsol": -0.253, "RPBE": -0.247}], "agreement": {"margin": 0.02, "all methods": {"on_each_member's_sign": {"agree": 3, "disagree": 0}, "on_each_pair's_order": {"agree": 3, "disagree": 0}}, "PBEsol against r²SCAN+rVV10": {"on_each_member's_sign": {"agree": 3, "disagree": 0}, "on_each_pair's_order": {"agree": 3, "disagree": 0}, "mean_difference": -0.11, "mean_absolute_difference_as_percent_of_the_mean_size": 33.5, "mean_absolute_difference_in_changes_between_members_as_percent_of_their_mean_size": 35.1}, "RPBE against r²SCAN+rVV10": {"on_each_member's_sign": {"agree": 2, "disagree": 0}, "on_each_pair's_order": {"agree": 1, "disagree": 0}, "mean_difference": -0.103, "mean_absolute_difference_as_percent_of_the_mean_size": 23.8, "mean_absolute_difference_in_changes_between_members_as_percent_of_their_mean_size": 7.6}}}, {"quantity": "energy at the step's foot, from the terrace, in eV", "methods_and_checks": ["Plane-wave PAW in the DFT code. Sites and paths were searched on a learned potential that was corrected to each member's first method, and were converged in every semilocal one, while any hybrid's values are single points. The steps lie only four to six rows apart, and wider terraces weren't tried. That, the slab's thinness and its k-mesh can each move a small value by a large part of itself. It is negative where the step's foot binds the adatom more strongly than the terrace does. It wasn't checked against measurements."], "members": [{"member": "a B step (with a triangular microfacet) of Au(111)", "note": "Its own record lists a doubt, and the adatom is only metastable on the surface.", "r²SCAN+rVV10": -0.916, "PBEsol": -1.053}, {"member": "a close-packed step of Au(100)", "note": "Its own record lists a doubt, and the adatom is only metastable on the surface.", "r²SCAN+rVV10": -0.245, "PBEsol": -0.266, "RPBE": -0.145}, {"member": "an A step (with a square microfacet) of Au(111)", "note": "Its own record lists a doubt, and the adatom is only metastable on the surface.", "r²SCAN+rVV10": -1.079, "PBEsol": -1.209, "RPBE": -0.875}], "agreement": {"margin": 0.02, "all methods": {"on_each_member's_sign": {"agree": 3, "disagree": 0}, "on_each_pair's_order": {"agree": 3, "disagree": 0}}, "PBEsol against r²SCAN+rVV10": {"on_each_member's_sign": {"agree": 3, "disagree": 0}, "on_each_pair's_order": {"agree": 3, "disagree": 0}, "mean_difference": -0.096, "mean_absolute_difference_as_percent_of_the_mean_size": 12.9, "mean_absolute_difference_in_changes_between_members_as_percent_of_their_mean_size": 13.9}, "RPBE against r²SCAN+rVV10": {"on_each_member's_sign": {"agree": 2, "disagree": 0}, "on_each_pair's_order": {"agree": 1, "disagree": 0}, "mean_difference": 0.152, "mean_absolute_difference_as_percent_of_the_mean_size": 23.0, "mean_absolute_difference_in_changes_between_members_as_percent_of_their_mean_size": 12.5}}}, {"quantity": "adsorption energy at the step's foot, in eV", "methods_and_checks": ["Plane-wave PAW in the DFT code. Sites and paths were searched on a learned potential that was corrected to each member's first method, and were converged in every semilocal one, while any hybrid's values are single points. The steps lie only four to six rows apart, and wider terraces weren't tried. That, the slab's thinness and its k-mesh can each move a small value by a large part of itself. An adsorption energy is from the clean slab and the free atom, and is negative where the atom binds. Against 26 measured adsorption energies of metal atoms, nearly all on metals, r²SCAN+rVV10's median error is 26% (0.53 eV; always guessing the measured median gives 15%), and it binds too strongly in 21. That misses our mark of 10%."], "members": [{"member": "a B step (with a triangular microfacet) of Au(111)", "note": "Its own record lists a doubt, and the adatom is only metastable on the surface.", "r²SCAN+rVV10": -4.036, "PBEsol": -4.804}, {"member": "a close-packed step of Au(100)", "note": "Its own record lists a doubt, and the adatom is only metastable on the surface.", "r²SCAN+rVV10": -4.077, "PBEsol": -4.881, "RPBE": -3.391}, {"member": "an A step (with a square microfacet) of Au(111)", "note": "Its own record lists a doubt, and the adatom is only metastable on the surface.", "r²SCAN+rVV10": -4.179, "PBEsol": -4.978, "RPBE": -3.496}], "agreement": {"margin": 0.02, "all methods": {"on_each_member's_sign": {"agree": 3, "disagree": 0}, "on_each_pair's_order": {"agree": 3, "disagree": 0}}, "PBEsol against r²SCAN+rVV10": {"on_each_member's_sign": {"agree": 3, "disagree": 0}, "on_each_pair's_order": {"agree": 3, "disagree": 0}, "mean_difference": -0.79, "mean_absolute_difference_as_percent_of_the_mean_size": 19.3, "mean_absolute_difference_in_changes_between_members_as_percent_of_their_mean_size": 25.2}, "RPBE against r²SCAN+rVV10": {"on_each_member's_sign": {"agree": 2, "disagree": 0}, "on_each_pair's_order": {"agree": 1, "disagree": 0}, "mean_difference": 0.685, "mean_absolute_difference_as_percent_of_the_mean_size": 16.6, "mean_absolute_difference_in_changes_between_members_as_percent_of_their_mean_size": 2.9}}}]}